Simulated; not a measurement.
{"material": "amorphous Si₉₂H₈ at 2.391 g/cm³", "nominal_atomic_percent": {"H": 8.0, "Si": 92.0}, "how_its_cells_were_made": "Learned potentials (NEPs) cooled 6 melts of about 105 atoms (starting temperature 2000 to 2200 K) at 4.3 to 310 K/ps, at the stated density. Of several coolings of each, the amorphous one of lowest energy was annealed by the learned potential PET-MAD. The amorphous ones were 6 from NEP89. VASP, in r²SCAN+rVV10 without spin, then relaxed each glass's atoms at 0 K. Springs hindered gas molecules from forming while it was hot. The density is an input. So fast a quench leaves far more dangling bonds than a real film has, and the composition may really crystallise or unmix.", "cell": "Number 3 of 6. One cell's values scatter about the glass's.", "atoms_in_the_cell": {"H": 8, "Si": 95}, "structure": {"method": "A learned potential's quench, last relaxed in r²SCAN+rVV10 by our DFT code.", "cubic_cell_side_angstrom": 12.295, "positions_angstrom": {"H": [[11.45, 3.28, 9.2], [9.19, 8.93, 0.78], [4.62, 9.72, 0.71], [2.02, 10.61, 10.97], [1.38, 4.68, 5.11], [10.08, 5.85, 7.67], [10.56, 8.85, 2.5], [9.45, 7.87, 9.07]], "Si": [[11.65, 1.35, 7.03], [9.86, 11.82, 0.66], [3.06, 7.25, 6.25], [3.01, 11.86, 1.41], [10.1, 6.3, 1.18], [9.47, 6.47, 9.64], [4.31, 3.73, 6.34], [9.51, 11.12, 2.95], [7.59, 7.49, 3.42], [8.65, 7.9, 5.58], [7.12, 7.31, 7.34], [1.48, 1.21, 10.35], [8.12, 1.72, 8.88], [2.8, 7.52, 9.89], [9.78, 11.57, 5.16], [9.76, 10.85, 9.51], [12.16, 9.5, 7.05], [1.2, 2.71, 7.55], [7.49, 1.83, 11.07], [4.47, 6.59, 1.21], [3.69, 3.31, 2.51], [7.64, 4.75, 0.49], [10.21, 0.73, 8.82], [2.32, 6.92, 4.06], [4.07, 2.88, 0.22], [9.98, 4.62, 5.1], [8.45, 10.67, 11.49], [6.49, 10.68, 4.51], [0.5, 9.08, 0.26], [5.32, 7.28, 5.86], [1.44, 11.25, 9.73], [11.23, 5.73, 6.7], [7.48, 2.35, 3.29], [10.63, 4.73, 2.85], [3.21, 10.73, 8.26], [3.73, 8.26, 2.69], [9.18, 1.7, 0.38], [6.24, 0.75, 2.22], [2.21, 9.39, 6.65], [11.63, 2.05, 10.04], [1.75, 11.02, 5.08], [8.18, 10.16, 5.98], [3.98, 6.03, 11.26], [3.08, 12.29, 3.73], [2.13, 3.47, 5.58], [2.59, 5.99, 8.13], [1.23, 4.64, 0.81], [4.02, 4.17, 8.58], [7.32, 8.58, 11.33], [8.76, 9.09, 2.18], [7.78, 10.52, 8.24], [5.27, 1.63, 6.14], [2.14, 2.06, 3.77], [0.15, 7.74, 3.91], [12.05, 11.35, 0.16], [11.5, 5.13, 12.11], [5.72, 5.03, 9.88], [5.78, 3.93, 3.42], [2.76, 5.41, 2.34], [6.45, 5.77, 2.15], [11.89, 9.82, 9.3], [0.29, 2.56, 1.32], [0.55, 8.01, 10.46], [2.3, 9.69, 1.62], [0.77, 9.91, 3.37], [0.55, 4.91, 8.2], [11.99, 11.6, 6.02], [7.26, 10.97, 2.3], [11.73, 5.97, 10.01], [7.45, 2.2, 6.73], [5.62, 8.64, 4.02], [6.46, 0.01, 8.98], [11.06, 7.84, 5.81], [7.9, 4.44, 6.35], [5.25, 0.3, 4.29], [10.78, 2.42, 5.12], [2.54, 4.1, 11.22], [8.75, 1.34, 5.03], [11.54, 7.88, 1.82], [10.97, 2.89, 12.01], [4.81, 0.67, 0.41], [12.14, 1.61, 3.35], [5.87, 5.08, 5.39], [6.08, 3.55, 11.61], [6.59, 8.72, 9.08], [6.35, 11.84, 11.24], [8.53, 6.62, 11.78], [3.04, 2.1, 8.92], [4.35, 9.24, 9.61], [8.95, 3.42, 1.92], [5.32, 9.71, 11.69], [11.8, 11.67, 2.52], [7.68, 5.39, 8.51], [4.39, 0.43, 7.92], [1.35, 0.76, 0.32]]}}, "density": {"method": "It's an input.", "g_per_cm3": 2.39}, "pressure": {"method": "The static pressure at that density, in r²SCAN+rVV10 by our DFT code.", "known_error": "It was within 1.5 GPa of VASP's in 19 films. It depends on the quench, and isn't a prediction of a deposited film's stress.", "gpa": 4.7}, "thermal_conductivity": {"method": "Calculated by the harmonic theory of Allen and Feldman, in r²SCAN+rVV10 without spin, by our plane-wave PAW DFT code. That relaxed the cell's atoms again at its volume, to 0.003 eV/Å, and found its force constants by perturbation theory, at 500 eV and the k-point (¼, ¼, ¼). They were interpolated to 4×4×4 wavevectors. The long-ranged forces of the Born charges are left out in this cell, where the filled and empty levels at that k-point, which may be a defect's, lie within 0.5 eV, and the levels there are smeared by 0.05 eV. A mode's diffusivity sums its couplings to the others by the heat flux, and we gave that sum's delta function a Gaussian's standard deviation of 1.2 meV, which is four spacings of the lower half of the modes. The modes have Bose–Einstein statistics, and the structure is frozen at every temperature. Anharmonicity, the long free paths of sound waves, any electrons' heat and a film's interfaces are left out.", "known_error": "It failed its check, and can read far too low. For 17 films of silicon nitride, silicon and carbon at room temperature, it gave a median 0.7 of the measured value, and 0.4 to 1.0 for eight in ten. It told them apart no better than one constant does. Hydrogenated silicon came out at a third of the measured value, and a bulk diamond-like carbon at under a tenth. Three carbon films read 0.8 to 1.5 at room temperature, and 0.4 to 0.9 at 100 K.", "cautions": ["Some of these results are doubtful; see the notes after them."], "at_300_k_w_per_m_k": 0.709, "along_x_y_and_z_at_300_k_w_per_m_k": [0.76, 0.643, 0.722], "by_temperature_w_per_m_k": {"100 K": 0.418, "150 K": 0.551, "200 K": 0.63, "250 K": 0.678, "300 K": 0.709, "400 K": 0.743, "500 K": 0.76, "600 K": 0.77}, "notes_on_the_results": {"cautions": ["In this cell, halving or doubling the Gaussian changes the value at 100 K by 13%."]}}, "run_times": ["r²SCAN+rVV10 relaxation, perturbation theory and Allen–Feldman sums in our DFT code (103 atoms): 746 s on 16 vCPUs (AMD EPYC)."]}